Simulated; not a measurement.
{"material": "LaGa₂ on InGaAs₂(110)", "family": "metallic compounds on III–V and II–VI semiconductors", "design": {"semiconductor": "InGaAs2", "face": "(110)", "contact": "LaGa2"}, "name": "LaGa₂ on InGaAs₂(110)", "semiconductor": "InGaAs2", "semiconductor_face": "(110)", "contact": "LaGa2", "contact_structure": "relaxed from COD 8101139", "contact_space_group": "P6/mmm", "spin": "none, so any magnetic order is left out", "terminating_element": null, "segregated_element": null, "method": "Periodic cells of alternating semiconductor and contact, each with two interfaces and its own orientation of the contact, which takes the strain. The learned potential PET-MAD chose each cell's endings and arrangement. Our DFT code then relaxed all but the semiconductor's middle in r²SCAN (PAW, 480 eV). A barrier joins r²SCAN's Fermi level to the bulk's HSE06 band edges through the electrostatic potential in that middle, with spin–orbit coupling in the valence edge. It and the interface energy are means of the cell's two interfaces. The interface energy is against the bulk semiconductor and the strained contact, whose strain energy is the learned potential's, at the chemical potentials given, which are in the middle of any range that is left free, and against the pure element for any added atoms. That with no reservoir has each cell at the potentials that favour it least, of those that the two crystals allow with the difference between the two mixed elements held as given. A relaxation has settled once its forces are under 0.12 eV/Å and the next step promises under 0.03 eV, or once they are under 0.35 eV/Å and two steps have gained under 0.03 eV.", "check_against_measurements": {"summary": "This method failed its comparison with measurements on such contacts. Against 47 published barriers of cleanly laid contacts on III–V crystals, nearly all pure metals and two on an antimony-covered face, it was 0.30 eV off (root mean square), and 0.19 eV too low on average. The difference between two contacts on one crystal was 0.22 eV off, which is worse than the 0.17 eV of predicting none, though the difference between two semiconductors under one metal did beat that. These compounds, the ordered alloys and interface energies are unchecked. So these values are this method's, and aren't known to be a real contact's.", "properties": {}}, "notes": ["arsenic's chemical potential is against its layers as r²SCAN relaxed them, which lie much further apart than in grey arsenic", "every interface is clean and at 0 K; the search lets the outer 3 to 4 Å of each crystal mix, which for a reactive metal can take up most or all of the contact, as that may be only 11 Å thick", "the search is short and can miss the lowest arrangement, and the barriers have no image lowering or band bending", "the k-mesh is shifted to leave out the zone's centre, so states at a band's very edge aren't sampled; a negative barrier means that the Fermi level lies in the band, and its size is rough", "VASP supplied the band edges' small steps from the k-mesh to the true extrema, and the spin–orbit shift", "the two mixed elements' chemical potentials differ as the energies of formation of InAs and GaAs do, or as nearly as the contact allows", "InGaAs₂ is an ordered crystal, which stands for the alloy with equal parts"], "caution": "Some of these results are doubtful; see the notes after them.", "electron_barrier_eV": -0.18, "hole_barrier_eV": 0.69, "hse06_band_gap_eV": 0.52, "interface_energy_J_per_m2": 0.13, "interface_energy_with_no_reservoir_J_per_m2": 0.61, "values_are": "means over the cells", "cells_without_a_result": 0, "barrier_standard_error_eV": 0.11, "barrier_standard_error_is": "from the difference between a cell's two interfaces", "chemical_potentials_against_the_elements_eV": {"In": -0.36, "Ga": -0.49, "As": -0.36, "La": -1.48}, "cells": [{"contact_face": "(10-11)", "contact_strains_percent": [1.5, -3.3], "area_angstrom2": 98.4, "formula": "As51Ga54In24La22", "electron_barrier_eV": -0.17, "hole_barrier_eV": 0.69, "interface_energy_J_per_m2": -0.09, "rough_electron_barriers_at_the_semiconductors_upper_and_lower_faces_from_the_field_in_its_middle_eV": [-0.07, -0.27], "depth_of_the_deepest_atom_whose_bonding_differs_from_the_bulks_angstrom": 4.1, "k_mesh": [4, 2, 1], "largest_force_eV_per_angstrom": 0.099, "relaxation_settled": true, "thickest_mixed_layer_angstrom": 2.7, "contact_atoms": 54, "contact_atoms_over_3.6_angstrom_from_the_semiconductors": 28, "structure_from_the_learned_potential": {"lattice_angstrom": [[8.308, 0.0, 0.0], [0.0, 11.84, 0.0], [-0.317, 3.998, 38.323]], "species": ["Ga", "Ga", "Ga", "Ga", "La", "La", "La", "La", "Ga", "Ga", "Ga", "Ga", "Ga", "Ga", "Ga", "Ga", "La", "La", "As", "La", "La", "As", "As", "Ga", "Ga", "In", "La", "La", "As", "As", "As", "As", "In", "In", "In", "As", "Ga", "Ga", "Ga", "Ga", "As", "As", "As", "As", "In", "As", "In", "As", "In", "As", "In", "Ga", "As", "Ga", "As", "Ga", "As", "Ga", "As", "As", "In", "As", "In", "As", "In", "As", "In", "Ga", "As", "Ga", "As", "Ga", "As", "Ga", "As", "As", "In", "As", "In", "As", "In", "As", "In", "Ga", "As", "Ga", "As", "Ga", "As", "Ga", "As", "As", "As", "As", "As", "In", "In", "In", "In", "Ga", "Ga", "As", "As", "Ga", "Ga", "As", "As", "As", "As", "In", "In", "As", "As", "In", "In", "As", "As", "La", "La", "As", "As", "La", "La", "Ga", "Ga", "Ga", "Ga", "Ga", "Ga", "Ga", "Ga", "La", "La", "La", "La", "Ga", "Ga", "Ga", "Ga", "Ga", "Ga", "Ga", "Ga", "La", "La", "La", "La", "Ga", "Ga", "Ga", "Ga"], "cartesian_positions_angstrom": [[4.474, 10.523, -15.989], [0.301, 10.518, -15.965], [6.533, 4.575, -15.939], [2.381, 4.61, -15.924], [4.478, 2.188, -15.698], [6.532, 8.122, -15.64], [2.384, 8.126, -15.637], [0.322, 2.21, -15.632], [2.383, 11.604, -15.347], [4.471, 5.676, -15.268], [0.282, 5.654, -15.236], [6.554, 11.609, -15.255], [0.37, 7.1, -13.262], [2.402, 0.969, -13.209], [4.41, 6.991, -13.2], [6.556, 1.071, -13.088], [4.528, 10.476, -12.818], [0.338, 10.559, -12.651], [4.411, 2.384, -12.7], [6.574, 4.656, -12.609], [2.405, 4.665, -12.594], [0.408, 2.298, -12.489], [6.514, 8.077, -12.405], [2.428, 8.23, -12.337], [6.473, 0.317, -10.61], [1.096, 7.314, -10.173], [3.177, 1.142, -10.144], [4.596, 7.335, -9.976], [7.612, 5.214, -9.619], [0.351, 11.416, -9.655], [4.719, 10.463, -9.502], [3.872, 4.41, -9.509], [6.127, 2.845, -9.473], [7.298, 9.122, -9.35], [1.148, 3.323, -9.405], [2.049, 7.341, -7.48], [3.984, 5.774, -7.268], [4.319, 11.766, -7.249], [8.196, 6.024, -7.202], [0.124, 11.959, -7.208], [6.118, 7.349, -7.305], [2.213, 1.419, -7.3], [6.311, 1.42, -7.228], [0.0, 10.478, -5.193], [6.231, 8.88, -5.193], [0.0, 4.557, -5.193], [6.231, 2.96, -5.193], [4.154, 10.478, -5.193], [2.077, 8.88, -5.193], [4.154, 4.557, -5.193], [2.077, 2.96, -5.193], [0.0, 0.0, -3.116], [6.231, 7.283, -3.116], [0.0, 5.92, -3.116], [6.231, 1.363, -3.116], [4.154, 0.0, -3.116], [2.077, 7.283, -3.116], [4.154, 5.92, -3.116], [2.077, 1.363, -3.116], [0.0, 10.478, -1.038], [6.231, 8.88, -1.038], [0.0, 4.557, -1.038], [6.231, 2.96, -1.038], [4.154, 10.478, -1.038], [2.077, 8.88, -1.038], [4.154, 4.557, -1.038], [2.077, 2.96, -1.038], [0.0, 0.0, 1.038], [6.231, 7.283, 1.038], [0.0, 5.92, 1.038], [6.231, 1.363, 1.038], [4.154, 0.0, 1.038], [2.077, 7.283, 1.038], [4.154, 5.92, 1.038], [2.077, 1.363, 1.038], [0.0, 10.478, 3.116], [6.231, 8.88, 3.116], [0.0, 4.557, 3.116], [6.231, 2.96, 3.116], [4.154, 10.478, 3.116], [2.077, 8.88, 3.116], [4.154, 4.557, 3.116], [2.077, 2.96, 3.116], [0.0, 0.0, 5.193], [6.231, 7.283, 5.193], [0.0, 5.92, 5.193], [6.231, 1.363, 5.193], [4.154, 0.0, 5.193], [2.077, 7.283, 5.193], [4.154, 5.92, 5.193], [2.077, 1.363, 5.193], [4.152, 4.426, 7.163], [-0.002, 4.426, 7.162], [8.304, 10.57, 7.329], [4.15, 10.57, 7.329], [2.073, 8.988, 7.197], [6.227, 8.987, 7.197], [6.229, 2.828, 7.373], [2.074, 2.828, 7.372], [4.149, 5.885, 9.082], [-0.006, 5.884, 9.082], [2.072, 7.219, 9.119], [6.227, 7.219, 9.12], [8.301, 11.816, 9.531], [4.147, 11.815, 9.531], [6.224, 1.371, 9.631], [2.071, 1.371, 9.631], [8.304, 4.829, 11.228], [4.15, 4.828, 11.227], [2.07, 8.657, 11.229], [6.224, 8.657, 11.23], [4.148, 10.302, 11.533], [8.303, 10.302, 11.532], [6.226, 3.259, 11.527], [2.071, 3.259, 11.526], [2.062, 7.382, 13.656], [6.216, 7.383, 13.658], [2.062, 10.844, 13.937], [6.216, 10.844, 13.936], [4.141, 1.223, 13.973], [8.294, 1.221, 13.978], [8.295, 4.957, 14.114], [4.142, 4.955, 14.112], [6.22, 2.564, 14.307], [2.065, 2.563, 14.304], [8.295, 8.176, 14.82], [4.138, 8.171, 14.824], [4.141, 9.844, 16.563], [8.299, 9.84, 16.569], [2.064, 3.847, 16.543], [6.22, 3.846, 16.55], [4.151, 1.424, 17.003], [8.303, 1.426, 17.008], [2.068, 7.314, 17.062], [6.225, 7.316, 17.06], [8.295, 4.882, 17.345], [4.141, 4.881, 17.339], [2.066, 10.841, 17.311], [6.221, 10.839, 17.303], [2.067, 0.299, 19.456], [6.223, 0.29, 19.446], [4.142, 6.251, 19.428], [8.302, 6.237, 19.451], [6.232, 3.798, 19.826], [2.074, 3.788, 19.801], [8.306, 9.728, 19.84], [4.152, 9.724, 19.832], [4.151, 1.364, 20.216], [8.292, 1.358, 20.23], [6.226, 7.3, 20.23], [2.063, 7.305, 20.246]]}, "structure_relaxed_in_r2scan": {"lattice_angstrom": [[8.308, 0.0, 0.0], [0.0, 11.84, 0.0], [-0.214, 3.984, 38.426]], "species": ["Ga", "Ga", "Ga", "Ga", "La", "La", "La", "La", "Ga", "Ga", "Ga", "Ga", "Ga", "Ga", "Ga", "Ga", "La", "La", "As", "La", "La", "As", "As", "Ga", "Ga", "In", "La", "La", "As", "As", "As", "As", "In", "In", "In", "As", "Ga", "Ga", "Ga", "Ga", "As", "As", "As", "As", "In", "As", "In", "As", "In", "As", "In", "Ga", "As", "Ga", "As", "Ga", "As", "Ga", "As", "As", "In", "As", "In", "As", "In", "As", "In", "Ga", "As", "Ga", "As", "Ga", "As", "Ga", "As", "As", "In", "As", "In", "As", "In", "As", "In", "Ga", "As", "Ga", "As", "Ga", "As", "Ga", "As", "As", "As", "As", "As", "In", "In", "In", "In", "Ga", "Ga", "As", "As", "Ga", "Ga", "As", "As", "As", "As", "In", "In", "As", "As", "In", "In", "As", "As", "La", "La", "As", "As", "La", "La", "Ga", "Ga", "Ga", "Ga", "Ga", "Ga", "Ga", "Ga", "La", "La", "La", "La", "Ga", "Ga", "Ga", "Ga", "Ga", "Ga", "Ga", "Ga", "La", "La", "La", "La", "Ga", "Ga", "Ga", "Ga"], "cartesian_positions_angstrom": [[4.376, 10.672, -16.118], [0.216, 10.652, -16.105], [6.436, 4.725, -16.075], [2.282, 4.757, -16.058], [4.37, 2.22, -15.722], [6.427, 8.17, -15.654], [2.292, 8.17, -15.676], [0.232, 2.233, -15.69], [2.289, 11.63, -15.329], [4.37, 5.721, -15.308], [0.19, 5.664, -15.231], [6.459, 11.621, -15.259], [0.279, 7.219, -13.361], [2.308, 1.0, -13.18], [4.324, 7.031, -13.225], [6.457, 1.134, -13.153], [4.448, 10.522, -12.838], [0.237, 10.584, -12.723], [4.309, 2.455, -12.689], [6.474, 4.729, -12.624], [2.296, 4.73, -12.576], [0.268, 2.384, -12.574], [6.434, 8.149, -12.423], [2.346, 8.271, -12.351], [6.443, 0.406, -10.614], [1.067, 7.393, -10.158], [3.129, 1.152, -10.116], [4.54, 7.371, -10.003], [7.582, 5.286, -9.685], [0.321, 11.438, -9.704], [4.76, 10.485, -9.486], [3.811, 4.43, -9.487], [6.075, 2.88, -9.494], [7.277, 9.151, -9.317], [0.998, 3.278, -9.488], [2.02, 7.341, -7.452], [3.942, 5.753, -7.276], [4.376, 11.785, -7.232], [8.162, 6.021, -7.232], [0.146, 11.978, -7.238], [6.073, 7.337, -7.287], [2.26, 1.409, -7.275], [6.343, 1.454, -7.237], [0.0, 10.478, -5.193], [6.231, 8.88, -5.193], [0.0, 4.557, -5.193], [6.231, 2.96, -5.193], [4.154, 10.478, -5.193], [2.077, 8.88, -5.193], [4.154, 4.557, -5.193], [2.077, 2.96, -5.193], [0.0, 0.0, -3.116], [6.231, 7.283, -3.116], [0.0, 5.92, -3.116], [6.231, 1.363, -3.116], [4.154, 0.0, -3.116], [2.077, 7.283, -3.116], [4.154, 5.92, -3.116], [2.077, 1.363, -3.116], [0.0, 10.478, -1.038], [6.231, 8.88, -1.038], [0.0, 4.557, -1.038], [6.231, 2.96, -1.038], [4.154, 10.478, -1.038], [2.077, 8.88, -1.038], [4.154, 4.557, -1.038], [2.077, 2.96, -1.038], [0.0, 0.0, 1.038], [6.231, 7.283, 1.038], [0.0, 5.92, 1.038], [6.231, 1.363, 1.038], [4.154, 0.0, 1.038], [2.077, 7.283, 1.038], [4.154, 5.92, 1.038], [2.077, 1.363, 1.038], [0.0, 10.478, 3.116], [6.231, 8.88, 3.116], [0.0, 4.557, 3.116], [6.231, 2.96, 3.116], [4.154, 10.478, 3.116], [2.077, 8.88, 3.116], [4.154, 4.557, 3.116], [2.077, 2.96, 3.116], [0.0, 0.0, 5.193], [6.231, 7.283, 5.193], [0.0, 5.92, 5.193], [6.231, 1.363, 5.193], [4.154, 0.0, 5.193], [2.077, 7.283, 5.193], [4.154, 5.92, 5.193], [2.077, 1.363, 5.193], [4.154, 4.417, 7.151], [-0.001, 4.417, 7.15], [8.307, 10.577, 7.328], [4.154, 10.576, 7.328], [2.076, 8.988, 7.21], [6.23, 8.987, 7.211], [6.23, 2.824, 7.392], [2.076, 2.824, 7.392], [4.152, 5.867, 9.083], [-0.001, 5.865, 9.083], [2.075, 7.206, 9.118], [6.231, 7.205, 9.118], [8.307, 11.82, 9.541], [4.153, 11.818, 9.542], [6.228, 1.376, 9.642], [2.076, 1.376, 9.642], [8.306, 4.826, 11.228], [4.152, 4.828, 11.229], [2.076, 8.666, 11.222], [6.232, 8.663, 11.223], [4.155, 10.301, 11.519], [8.307, 10.302, 11.518], [6.228, 3.266, 11.577], [2.076, 3.265, 11.578], [2.074, 7.45, 13.658], [6.228, 7.452, 13.665], [2.072, 10.856, 13.953], [6.23, 10.857, 13.952], [4.151, 1.256, 13.957], [8.306, 1.258, 13.952], [8.307, 5.048, 14.144], [4.15, 5.049, 14.145], [6.228, 2.621, 14.348], [2.074, 2.621, 14.348], [8.308, 8.214, 14.875], [4.148, 8.214, 14.876], [4.149, 9.974, 16.525], [8.307, 9.974, 16.527], [2.076, 3.982, 16.516], [6.229, 3.975, 16.521], [4.152, 1.513, 16.986], [8.307, 1.51, 16.992], [2.073, 7.368, 17.056], [6.233, 7.369, 17.051], [8.304, 4.831, 17.471], [4.154, 4.828, 17.48], [2.075, 10.774, 17.448], [6.227, 10.769, 17.445], [2.074, 0.502, 19.375], [6.23, 0.503, 19.362], [4.151, 6.368, 19.415], [8.31, 6.367, 19.414], [6.235, 3.839, 19.886], [2.077, 3.835, 19.867], [8.307, 9.77, 19.877], [4.152, 9.77, 19.875], [4.158, 1.272, 20.369], [8.3, 1.279, 20.361], [6.234, 7.233, 20.348], [2.072, 7.245, 20.358]]}}, {"contact_face": "(10-10)", "contact_strains_percent": [1.1, -5.5], "area_angstrom2": 73.8, "formula": "As41Ga42In18La16", "electron_barrier_eV": -0.24, "hole_barrier_eV": 0.75, "interface_energy_J_per_m2": 0.08, "rough_electron_barriers_at_the_semiconductors_upper_and_lower_faces_from_the_field_in_its_middle_eV": [-0.4, -0.07], "k_mesh": [4, 2, 1], "largest_force_eV_per_angstrom": 0.106, "relaxation_settled": true, "thickest_mixed_layer_angstrom": 0.9, "contact_atoms": 40, "contact_atoms_over_3.6_angstrom_from_the_semiconductors": 24, "structure_from_the_learned_potential": {"lattice_angstrom": [[0.0, 5.92, 0.0], [-12.462, 0.0, 0.0], [3.149, 2.039, 39.985]], "species": ["Ga", "Ga", "Ga", "Ga", "Ga", "Ga", "Ga", "Ga", "La", "La", "La", "As", "As", "As", "As", "La", "As", "In", "In", "As", "As", "Ga", "As", "Ga", "Ga", "As", "As", "In", "As", "In", "In", "Ga", "Ga", "Ga", "As", "As", "As", "As", "In", "As", "In", "As", "In", "Ga", "As", "Ga", "As", "Ga", "As", "As", "In", "As", "In", "As", "In", "Ga", "As", "Ga", "As", "Ga", "As", "As", "In", "As", "In", "As", "In", "Ga", "As", "Ga", "As", "Ga", "As", "As", "As", "As", "In", "In", "In", "Ga", "Ga", "Ga", "As", "As", "As", "In", "As", "As", "As", "La", "La", "La", "La", "Ga", "Ga", "Ga", "Ga", "Ga", "Ga", "Ga", "Ga", "La", "La", "La", "La", "Ga", "Ga", "Ga", "Ga", "Ga", "Ga", "Ga", "Ga", "La", "La", "La", "La"], "cartesian_positions_angstrom": [[-7.098, 0.164, -18.69], [-0.967, 0.325, -18.592], [-10.512, 3.487, -18.613], [-4.156, 3.26, -18.626], [-2.684, 4.862, -17.452], [-12.147, 2.068, -17.413], [-8.374, 4.09, -17.486], [-6.178, 2.162, -17.46], [-12.016, 4.928, -15.952], [-2.657, 1.886, -15.866], [-5.778, 4.984, -15.936], [-9.048, 5.005, -15.309], [-2.639, 4.86, -15.013], [-5.694, 1.929, -15.063], [-11.967, 1.936, -14.975], [-8.798, 1.915, -14.198], [-7.804, 4.593, -13.255], [-0.893, 3.57, -13.08], [-5.141, 3.664, -12.849], [-2.085, 1.394, -11.723], [-10.483, 1.388, -11.688], [-0.054, 5.802, -11.437], [-6.226, 1.536, -11.475], [-4.259, 5.934, -11.354], [-8.382, 6.04, -11.292], [-0.02, 4.52, -9.343], [-8.313, 4.556, -9.333], [-10.397, 2.905, -9.479], [-4.101, 4.59, -9.29], [-2.086, 2.881, -9.453], [-6.202, 2.999, -9.288], [-12.453, 5.911, -7.266], [-8.332, 5.925, -7.255], [-4.128, 5.944, -7.223], [-10.388, 1.385, -7.318], [-2.061, 1.373, -7.302], [-6.231, 1.355, -7.263], [-8.308, 4.557, -5.193], [-10.385, 2.96, -5.193], [-4.154, 4.557, -5.193], [-6.231, 2.96, -5.193], [-12.462, 4.557, -5.193], [-2.077, 2.96, -5.193], [-8.308, 0.0, -3.116], [-10.385, 1.363, -3.116], [-4.154, 0.0, -3.116], [-6.231, 1.363, -3.116], [-12.462, 0.0, -3.116], [-2.077, 1.363, -3.116], [-8.308, 4.557, -1.038], [-10.385, 2.96, -1.038], [-4.154, 4.557, -1.038], [-6.231, 2.96, -1.038], [-12.462, 4.557, -1.038], [-2.077, 2.96, -1.038], [-8.308, 0.0, 1.038], [-10.385, 1.363, 1.038], [-4.154, 0.0, 1.038], [-6.231, 1.363, 1.038], [-12.462, 0.0, 1.038], [-2.077, 1.363, 1.038], [-8.308, 4.557, 3.116], [-10.385, 2.96, 3.116], [-4.154, 4.557, 3.116], [-6.231, 2.96, 3.116], [-12.462, 4.557, 3.116], [-2.077, 2.96, 3.116], [-8.308, 0.0, 5.193], [-10.385, 1.363, 5.193], [-4.154, 0.0, 5.193], [-6.231, 1.363, 5.193], [-12.462, 0.0, 5.193], [-2.077, 1.363, 5.193], [-4.149, 4.523, 7.133], [-8.285, 4.552, 7.343], [-0.035, 4.541, 7.341], [-6.203, 2.938, 7.254], [-2.113, 2.914, 7.279], [-10.389, 2.937, 7.342], [-4.162, 5.621, 9.274], [-0.203, 5.948, 9.382], [-8.11, 5.972, 9.374], [-6.021, 1.462, 9.426], [-10.39, 1.169, 9.477], [-2.296, 1.45, 9.475], [-4.191, 3.076, 10.711], [-10.423, 2.548, 11.491], [-7.236, 5.121, 11.563], [-1.072, 5.11, 11.57], [-7.336, 2.294, 12.4], [-10.351, 5.328, 12.434], [-0.939, 2.265, 12.419], [-4.103, 5.611, 12.513], [-4.177, 2.587, 13.58], [-10.136, 2.106, 13.951], [-0.755, 5.133, 13.976], [-7.29, 5.348, 13.971], [-5.687, 1.04, 14.973], [-2.697, 4.004, 14.969], [-8.919, 3.921, 15.106], [-12.038, 1.04, 15.101], [-5.652, 3.921, 16.272], [-2.556, 0.969, 16.228], [-11.863, 3.853, 16.372], [-8.784, 0.892, 16.39], [-5.699, 0.98, 17.517], [-2.46, 3.823, 17.497], [-11.785, 0.823, 17.598], [-8.674, 3.779, 17.622], [-7.261, 5.43, 18.848], [-4.147, 2.458, 18.784], [-1.094, 5.487, 18.81], [-10.407, 2.488, 18.881], [-7.162, 2.46, 20.156], [-4.083, 5.378, 19.888], [-0.99, 2.466, 20.08], [-10.359, 5.395, 20.118]]}, "structure_relaxed_in_r2scan": {"lattice_angstrom": [[0.0, 5.92, 0.0], [-12.462, 0.0, 0.0], [3.125, 1.925, 39.861]], "species": ["Ga", "Ga", "Ga", "Ga", "Ga", "Ga", "Ga", "Ga", "La", "La", "La", "As", "As", "As", "As", "La", "As", "In", "In", "As", "As", "Ga", "As", "Ga", "Ga", "As", "As", "In", "As", "In", "In", "Ga", "Ga", "Ga", "As", "As", "As", "As", "In", "As", "In", "As", "In", "Ga", "As", "Ga", "As", "Ga", "As", "As", "In", "As", "In", "As", "In", "Ga", "As", "Ga", "As", "Ga", "As", "As", "In", "As", "In", "As", "In", "Ga", "As", "Ga", "As", "Ga", "As", "As", "As", "As", "In", "In", "In", "Ga", "Ga", "Ga", "As", "As", "As", "In", "As", "As", "As", "La", "La", "La", "La", "Ga", "Ga", "Ga", "Ga", "Ga", "Ga", "Ga", "Ga", "La", "La", "La", "La", "Ga", "Ga", "Ga", "Ga", "Ga", "Ga", "Ga", "Ga", "La", "La", "La", "La"], "cartesian_positions_angstrom": [[-7.073, 0.222, -18.606], [-1.114, 0.477, -18.507], [-10.589, 3.564, -18.542], [-4.291, 3.445, -18.546], [-2.626, 4.838, -17.387], [-12.075, 1.988, -17.365], [-8.436, 4.154, -17.429], [-6.238, 2.226, -17.385], [-12.058, 4.915, -15.963], [-2.641, 1.918, -15.878], [-5.806, 5.015, -15.917], [-9.054, 4.993, -15.197], [-2.701, 4.896, -14.944], [-5.716, 1.938, -15.007], [-12.039, 1.921, -14.927], [-8.942, 1.976, -14.333], [-7.834, 4.48, -13.148], [-0.923, 3.607, -13.062], [-5.132, 3.696, -12.83], [-2.085, 1.405, -11.718], [-10.455, 1.366, -11.688], [-0.054, 5.806, -11.454], [-6.194, 1.532, -11.457], [-4.242, 5.917, -11.355], [-8.346, 6.051, -11.285], [-0.008, 4.524, -9.328], [-8.306, 4.549, -9.319], [-10.394, 2.904, -9.512], [-4.094, 4.585, -9.267], [-2.073, 2.874, -9.468], [-6.183, 2.986, -9.284], [-12.448, 5.912, -7.275], [-8.334, 5.929, -7.262], [-4.119, 5.945, -7.229], [-10.389, 1.392, -7.321], [-2.052, 1.377, -7.295], [-6.228, 1.344, -7.246], [-8.308, 4.557, -5.193], [-10.385, 2.96, -5.193], [-4.154, 4.557, -5.193], [-6.231, 2.96, -5.193], [-12.462, 4.557, -5.193], [-2.077, 2.96, -5.193], [-8.308, 0.0, -3.116], [-10.385, 1.363, -3.116], [-4.154, 0.0, -3.116], [-6.231, 1.363, -3.116], [-12.462, 0.0, -3.116], [-2.077, 1.363, -3.116], [-8.308, 4.557, -1.038], [-10.385, 2.96, -1.038], [-4.154, 4.557, -1.038], [-6.231, 2.96, -1.038], [-12.462, 4.557, -1.038], [-2.077, 2.96, -1.038], [-8.308, 0.0, 1.038], [-10.385, 1.363, 1.038], [-4.154, 0.0, 1.038], [-6.231, 1.363, 1.038], [-12.462, 0.0, 1.038], [-2.077, 1.363, 1.038], [-8.308, 4.557, 3.116], [-10.385, 2.96, 3.116], [-4.154, 4.557, 3.116], [-6.231, 2.96, 3.116], [-12.462, 4.557, 3.116], [-2.077, 2.96, 3.116], [-8.308, 0.0, 5.193], [-10.385, 1.363, 5.193], [-4.154, 0.0, 5.193], [-6.231, 1.363, 5.193], [-12.462, 0.0, 5.193], [-2.077, 1.363, 5.193], [-4.137, 4.523, 7.125], [-8.271, 4.55, 7.318], [-0.016, 4.554, 7.326], [-6.188, 2.941, 7.263], [-2.094, 2.928, 7.278], [-10.374, 2.938, 7.354], [-4.139, 5.672, 9.26], [-0.171, 5.96, 9.387], [-8.097, 5.937, 9.394], [-6.037, 1.457, 9.419], [-10.358, 1.173, 9.467], [-2.257, 1.469, 9.457], [-4.19, 3.07, 10.688], [-10.44, 2.528, 11.511], [-7.236, 5.109, 11.566], [-1.026, 5.098, 11.549], [-7.329, 2.296, 12.446], [-10.36, 5.349, 12.452], [-0.969, 2.28, 12.482], [-4.117, 5.556, 12.551], [-4.192, 2.516, 13.675], [-10.358, 2.356, 13.96], [-0.941, 5.301, 13.963], [-7.426, 5.453, 13.974], [-5.695, 0.963, 15.007], [-2.588, 3.856, 14.978], [-8.754, 3.785, 15.112], [-11.88, 0.862, 15.095], [-5.686, 3.913, 16.257], [-2.606, 0.934, 16.243], [-11.92, 3.832, 16.351], [-8.826, 0.898, 16.357], [-5.788, 0.988, 17.528], [-2.555, 3.882, 17.49], [-11.947, 0.921, 17.581], [-8.835, 3.881, 17.615], [-7.208, 5.301, 18.811], [-4.11, 2.368, 18.738], [-1.02, 5.359, 18.782], [-10.346, 2.363, 18.843], [-7.186, 2.385, 20.139], [-4.126, 5.339, 19.854], [-1.04, 2.438, 20.035], [-10.404, 5.339, 20.067]]}}, {"contact_face": "(10-11)", "contact_strains_percent": [3.1, -4.8], "area_angstrom2": 98.4, "formula": "As51Ga53In24La21", "electron_barrier_eV": -0.17, "hole_barrier_eV": 0.69, "interface_energy_J_per_m2": 0.25, "rough_electron_barriers_at_the_semiconductors_upper_and_lower_faces_from_the_field_in_its_middle_eV": [-0.5, 0.15], "k_mesh": [4, 2, 1], "largest_force_eV_per_angstrom": 0.063, "relaxation_settled": true, "thickest_mixed_layer_angstrom": 2.3, "contact_atoms": 51, "contact_atoms_over_3.6_angstrom_from_the_semiconductors": 27, "structure_from_the_learned_potential": {"lattice_angstrom": [[0.0, 5.92, 0.0], [-16.617, 0.0, 0.0], [-6.341, -1.601, 38.08]], "species": ["Ga", "Ga", "Ga", "Ga", "La", "La", "La", "La", "Ga", "Ga", "Ga", "Ga", "Ga", "Ga", "As", "Ga", "La", "La", "La", "As", "La", "Ga", "As", "Ga", "As", "In", "As", "As", "As", "In", "In", "As", "In", "Ga", "Ga", "Ga", "Ga", "As", "As", "As", "As", "As", "In", "As", "In", "As", "In", "As", "In", "Ga", "As", "Ga", "As", "Ga", "As", "Ga", "As", "As", "In", "As", "In", "As", "In", "As", "In", "Ga", "As", "Ga", "As", "Ga", "As", "Ga", "As", "As", "In", "As", "In", "As", "In", "As", "In", "Ga", "As", "Ga", "As", "Ga", "As", "Ga", "As", "As", "As", "As", "As", "In", "In", "In", "In", "Ga", "Ga", "Ga", "Ga", "As", "As", "As", "As", "As", "In", "In", "As", "In", "As", "As", "In", "La", "Ga", "As", "As", "As", "La", "La", "La", "La", "Ga", "Ga", "Ga", "Ga", "Ga", "Ga", "Ga", "La", "La", "La", "La", "Ga", "Ga", "Ga", "Ga", "Ga", "Ga", "Ga", "Ga", "La", "La", "La", "La", "Ga", "Ga", "Ga", "Ga"], "cartesian_positions_angstrom": [[-16.068, 5.177, -15.628], [-3.724, 3.851, -15.652], [-7.834, 2.371, -15.571], [-12.078, 0.948, -15.321], [-10.745, 3.746, -15.254], [-6.593, 5.286, -15.224], [-2.522, 0.918, -15.036], [-15.047, 2.215, -15.01], [-9.577, 0.677, -14.889], [-1.392, 3.927, -14.779], [-5.406, 2.241, -14.749], [-13.72, 5.119, -14.615], [-12.96, 3.303, -13.066], [-8.876, 5.12, -13.035], [-0.839, 2.456, -12.95], [-4.843, 1.076, -12.56], [-7.745, 2.334, -12.375], [-16.208, 5.325, -12.202], [-3.644, 3.946, -12.142], [-10.64, 3.373, -12.114], [-11.657, 0.448, -11.98], [-6.524, 5.192, -12.022], [-14.298, 1.835, -11.686], [-2.428, 0.931, -11.52], [-8.576, 6.09, -10.671], [-5.868, 2.858, -9.659], [-12.551, 4.85, -9.378], [-3.981, 4.69, -9.352], [-0.1, 4.558, -9.369], [-2.059, 2.741, -9.4], [-14.542, 3.11, -9.326], [-8.215, 4.309, -9.089], [-10.58, 3.184, -9.242], [-0.01, 5.872, -7.278], [-4.146, 5.91, -7.237], [-12.517, 5.953, -7.218], [-8.265, 5.967, -7.209], [-6.191, 1.413, -7.387], [-14.573, 1.398, -7.314], [-10.405, 1.363, -7.326], [-2.069, 1.321, -7.23], [-12.462, 4.557, -5.193], [-14.54, 2.96, -5.193], [-8.308, 4.557, -5.193], [-10.385, 2.96, -5.193], [-4.154, 4.557, -5.193], [-6.231, 2.96, -5.193], [-16.617, 4.557, -5.193], [-2.077, 2.96, -5.193], [-12.462, 0.0, -3.116], [-14.54, 1.363, -3.116], [-8.308, 0.0, -3.116], [-10.385, 1.363, -3.116], [-4.154, 0.0, -3.116], [-6.231, 1.363, -3.116], [-16.617, 0.0, -3.116], [-2.077, 1.363, -3.116], [-12.462, 4.557, -1.038], [-14.54, 2.96, -1.038], [-8.308, 4.557, -1.038], [-10.385, 2.96, -1.038], [-4.154, 4.557, -1.038], [-6.231, 2.96, -1.038], [-16.617, 4.557, -1.038], [-2.077, 2.96, -1.038], [-12.462, 0.0, 1.038], [-14.54, 1.363, 1.038], [-8.308, 0.0, 1.038], [-10.385, 1.363, 1.038], [-4.154, 0.0, 1.038], [-6.231, 1.363, 1.038], [-16.617, 0.0, 1.038], [-2.077, 1.363, 1.038], [-12.462, 4.557, 3.116], [-14.54, 2.96, 3.116], [-8.308, 4.557, 3.116], [-10.385, 2.96, 3.116], [-4.154, 4.557, 3.116], [-6.231, 2.96, 3.116], [-16.617, 4.557, 3.116], [-2.077, 2.96, 3.116], [-12.462, 0.0, 5.193], [-14.54, 1.363, 5.193], [-8.308, 0.0, 5.193], [-10.385, 1.363, 5.193], [-4.154, 0.0, 5.193], [-6.231, 1.363, 5.193], [-16.617, 0.0, 5.193], [-2.077, 1.363, 5.193], [-0.002, 4.417, 7.142], [-4.18, 4.518, 7.252], [-12.436, 4.578, 7.294], [-8.318, 4.606, 7.299], [-6.275, 2.96, 7.264], [-14.477, 2.924, 7.29], [-10.359, 2.972, 7.279], [-2.135, 2.888, 7.304], [-0.08, 5.624, 9.187], [-12.39, 6.003, 9.314], [-4.205, 5.831, 9.317], [-8.301, 5.977, 9.366], [-2.105, 1.218, 9.376], [-6.227, 1.388, 9.381], [-14.528, 1.313, 9.415], [-10.353, 1.496, 9.477], [-0.122, 4.094, 11.273], [-14.206, 3.206, 11.365], [-6.365, 3.085, 11.37], [-4.221, 4.63, 11.477], [-10.289, 3.268, 11.493], [-12.331, 4.963, 11.531], [-8.256, 4.908, 11.564], [-2.57, 2.652, 11.583], [-16.471, 1.02, 11.895], [-2.332, 0.74, 13.708], [-6.392, 1.953, 13.92], [-14.604, 2.119, 14.028], [-10.403, 3.208, 14.185], [-9.328, 0.365, 14.274], [-5.247, 5.03, 14.287], [-1.054, 3.853, 14.387], [-13.479, 5.075, 14.417], [-8.071, 3.526, 14.935], [-4.031, 1.95, 15.048], [-0.043, 0.918, 15.051], [-3.45, 3.732, 16.651], [-11.703, 0.574, 16.595], [-15.877, 5.126, 16.725], [-7.639, 4.817, 17.023], [-14.676, 2.157, 17.204], [-6.305, 1.902, 17.106], [-10.588, 3.46, 17.188], [-2.314, 0.637, 17.308], [-9.316, 0.713, 17.59], [-1.053, 3.537, 17.604], [-13.47, 5.055, 17.612], [-5.324, 4.83, 17.971], [-0.54, 2.19, 19.663], [-13.007, 3.701, 19.648], [-4.699, 0.8, 19.619], [-8.82, 5.192, 19.623], [-3.46, 3.553, 20.149], [-15.916, 5.098, 20.028], [-7.659, 2.213, 20.142], [-11.746, 0.665, 20.026], [-2.274, 0.502, 20.521], [-14.712, 2.049, 20.441], [-6.426, 5.164, 20.604], [-10.593, 3.62, 20.459]]}, "structure_relaxed_in_r2scan": {"lattice_angstrom": [[0.0, 5.92, 0.0], [-16.617, 0.0, 0.0], [-6.303, -1.535, 38.084]], "species": ["Ga", "Ga", "Ga", "Ga", "La", "La", "La", "La", "Ga", "Ga", "Ga", "Ga", "Ga", "Ga", "As", "Ga", "La", "La", "La", "As", "La", "Ga", "As", "Ga", "As", "In", "As", "As", "As", "In", "In", "As", "In", "Ga", "Ga", "Ga", "Ga", "As", "As", "As", "As", "As", "In", "As", "In", "As", "In", "As", "In", "Ga", "As", "Ga", "As", "Ga", "As", "Ga", "As", "As", "In", "As", "In", "As", "In", "As", "In", "Ga", "As", "Ga", "As", "Ga", "As", "Ga", "As", "As", "In", "As", "In", "As", "In", "As", "In", "Ga", "As", "Ga", "As", "Ga", "As", "Ga", "As", "As", "As", "As", "As", "In", "In", "In", "In", "Ga", "Ga", "Ga", "Ga", "As", "As", "As", "As", "As", "In", "In", "As", "In", "As", "As", "In", "La", "Ga", "As", "As", "As", "La", "La", "La", "La", "Ga", "Ga", "Ga", "Ga", "Ga", "Ga", "Ga", "La", "La", "La", "La", "Ga", "Ga", "Ga", "Ga", "Ga", "Ga", "Ga", "Ga", "La", "La", "La", "La", "Ga", "Ga", "Ga", "Ga"], "cartesian_positions_angstrom": [[-16.101, 5.284, -15.542], [-3.696, 3.839, -15.675], [-7.778, 2.298, -15.65], [-12.067, 0.982, -15.357], [-10.751, 3.819, -15.24], [-6.566, 5.326, -15.202], [-2.486, 0.919, -15.041], [-15.082, 2.273, -14.975], [-9.574, 0.79, -14.828], [-1.342, 3.864, -14.842], [-5.431, 2.39, -14.608], [-13.713, 5.165, -14.639], [-12.936, 3.326, -13.132], [-8.867, 5.201, -13.018], [-0.871, 2.547, -12.895], [-4.873, 1.043, -12.613], [-7.803, 2.38, -12.37], [-16.194, 5.423, -12.171], [-3.689, 3.947, -12.189], [-10.63, 3.502, -12.132], [-11.665, 0.537, -11.996], [-6.535, 5.2, -11.972], [-14.296, 1.91, -11.707], [-2.426, 0.923, -11.561], [-8.576, 6.148, -10.619], [-5.855, 2.815, -9.73], [-12.544, 4.862, -9.377], [-3.974, 4.667, -9.346], [-0.12, 4.542, -9.345], [-2.077, 2.708, -9.435], [-14.536, 3.131, -9.327], [-8.164, 4.338, -9.088], [-10.536, 3.252, -9.161], [-0.025, 5.874, -7.29], [-4.157, 5.899, -7.249], [-12.528, 5.966, -7.225], [-8.245, 5.978, -7.207], [-6.181, 1.431, -7.388], [-14.584, 1.406, -7.311], [-10.405, 1.356, -7.314], [-2.084, 1.322, -7.223], [-12.462, 4.557, -5.193], [-14.54, 2.96, -5.193], [-8.308, 4.557, -5.193], [-10.385, 2.96, -5.193], [-4.154, 4.557, -5.193], [-6.231, 2.96, -5.193], [-16.617, 4.557, -5.193], [-2.077, 2.96, -5.193], [-12.462, 0.0, -3.116], [-14.54, 1.363, -3.116], [-8.308, 0.0, -3.116], [-10.385, 1.363, -3.116], [-4.154, 0.0, -3.116], [-6.231, 1.363, -3.116], [-16.617, 0.0, -3.116], [-2.077, 1.363, -3.116], [-12.462, 4.557, -1.038], [-14.54, 2.96, -1.038], [-8.308, 4.557, -1.038], [-10.385, 2.96, -1.038], [-4.154, 4.557, -1.038], [-6.231, 2.96, -1.038], [-16.617, 4.557, -1.038], [-2.077, 2.96, -1.038], [-12.462, 0.0, 1.038], [-14.54, 1.363, 1.038], [-8.308, 0.0, 1.038], [-10.385, 1.363, 1.038], [-4.154, 0.0, 1.038], [-6.231, 1.363, 1.038], [-16.617, 0.0, 1.038], [-2.077, 1.363, 1.038], [-12.462, 4.557, 3.116], [-14.54, 2.96, 3.116], [-8.308, 4.557, 3.116], [-10.385, 2.96, 3.116], [-4.154, 4.557, 3.116], [-6.231, 2.96, 3.116], [-16.617, 4.557, 3.116], [-2.077, 2.96, 3.116], [-12.462, 0.0, 5.193], [-14.54, 1.363, 5.193], [-8.308, 0.0, 5.193], [-10.385, 1.363, 5.193], [-4.154, 0.0, 5.193], [-6.231, 1.363, 5.193], [-16.617, 0.0, 5.193], [-2.077, 1.363, 5.193], [-0.016, 4.391, 7.11], [-4.18, 4.52, 7.242], [-12.45, 4.568, 7.28], [-8.323, 4.591, 7.275], [-6.271, 2.951, 7.287], [-14.488, 2.905, 7.309], [-10.369, 2.96, 7.297], [-2.147, 2.862, 7.33], [-0.092, 5.577, 9.16], [-12.427, 5.982, 9.308], [-4.221, 5.825, 9.319], [-8.322, 5.953, 9.352], [-2.102, 1.211, 9.4], [-6.247, 1.382, 9.394], [-14.57, 1.295, 9.414], [-10.377, 1.476, 9.476], [-0.13, 4.092, 11.248], [-14.242, 3.198, 11.383], [-6.386, 3.084, 11.404], [-4.242, 4.625, 11.461], [-10.301, 3.277, 11.487], [-12.357, 4.935, 11.506], [-8.274, 4.909, 11.535], [-2.615, 2.633, 11.661], [-16.52, 0.99, 11.888], [-2.322, 0.684, 13.75], [-6.394, 2.016, 13.97], [-14.661, 2.154, 14.049], [-10.351, 3.288, 14.204], [-9.304, 0.453, 14.298], [-5.168, 5.082, 14.35], [-1.003, 3.819, 14.374], [-13.4, 5.157, 14.466], [-7.991, 3.729, 14.892], [-4.001, 1.992, 15.088], [-0.007, 0.912, 15.088], [-3.374, 3.822, 16.63], [-11.68, 0.581, 16.65], [-15.82, 5.12, 16.715], [-7.646, 4.805, 17.142], [-14.649, 2.181, 17.235], [-6.27, 1.956, 17.108], [-10.566, 3.526, 17.215], [-2.28, 0.708, 17.325], [-9.27, 0.757, 17.629], [-1.006, 3.641, 17.651], [-13.481, 5.146, 17.714], [-5.254, 4.912, 17.976], [-0.447, 2.201, 19.601], [-12.921, 3.642, 19.566], [-4.642, 0.874, 19.628], [-8.818, 5.22, 19.661], [-3.404, 3.666, 20.183], [-15.87, 5.183, 20.074], [-7.613, 2.232, 20.144], [-11.711, 0.734, 20.036], [-2.208, 0.609, 20.506], [-14.699, 2.228, 20.572], [-6.367, 5.227, 20.647], [-10.577, 3.714, 20.51]]}}, {"contact_face": "(10-11)", "contact_strains_percent": [2.9, -4.6], "area_angstrom2": 98.4, "formula": "As52Ga60In24La23", "electron_barrier_eV": -0.12, "hole_barrier_eV": 0.64, "interface_energy_J_per_m2": 0.3, "rough_electron_barriers_at_the_semiconductors_upper_and_lower_faces_from_the_field_in_its_middle_eV": [0.07, -0.32], "depth_of_the_deepest_atom_whose_bonding_differs_from_the_bulks_angstrom": 4.0, "k_mesh": [4, 2, 1], "largest_force_eV_per_angstrom": 0.076, "relaxation_settled": true, "thickest_mixed_layer_angstrom": 3.6, "contact_atoms": 58, "contact_atoms_over_3.6_angstrom_from_the_semiconductors": 31, "structure_from_the_learned_potential": {"lattice_angstrom": [[-8.308, 0.0, 0.0], [-4.154, -11.84, 0.0], [-3.764, -0.814, 40.129]], "species": ["Ga", "Ga", "Ga", "Ga", "Ga", "Ga", "Ga", "Ga", "La", "La", "La", "Ga", "La", "Ga", "Ga", "As", "As", "Ga", "As", "As", "As", "Ga", "La", "La", "As", "As", "As", "In", "In", "In", "In", "Ga", "Ga", "As", "Ga", "As", "Ga", "As", "As", "As", "In", "As", "In", "As", "In", "As", "In", "Ga", "As", "Ga", "As", "Ga", "As", "Ga", "As", "As", "In", "As", "In", "As", "In", "As", "In", "Ga", "As", "Ga", "As", "Ga", "As", "Ga", "As", "As", "In", "As", "In", "As", "In", "As", "In", "Ga", "As", "Ga", "As", "Ga", "As", "Ga", "As", "As", "As", "As", "As", "In", "In", "In", "In", "Ga", "Ga", "Ga", "As", "Ga", "As", "As", "As", "In", "In", "As", "As", "In", "Ga", "Ga", "La", "In", "As", "As", "Ga", "As", "Ga", "La", "As", "As", "La", "La", "La", "As", "Ga", "Ga", "Ga", "Ga", "Ga", "Ga", "Ga", "La", "La", "La", "La", "Ga", "Ga", "Ga", "Ga", "Ga", "Ga", "Ga", "Ga", "La", "La", "La", "La", "Ga", "Ga", "Ga", "Ga", "Ga", "Ga", "Ga", "Ga", "La", "La", "La", "La"], "cartesian_positions_angstrom": [[-11.893, -11.344, -15.952], [-2.541, -2.441, -15.943], [-8.889, -8.267, -15.839], [-5.823, -5.305, -15.728], [-4.552, -6.891, -14.368], [-9.654, -3.943, -14.238], [-7.809, -9.657, -14.136], [-6.752, -0.772, -13.988], [-1.497, -0.272, -13.709], [-4.504, -3.234, -13.689], [-10.996, -9.232, -13.638], [-4.559, -0.017, -13.287], [-7.938, -6.368, -13.118], [-5.776, -8.768, -13.05], [-7.647, -2.949, -13.041], [-2.704, -5.873, -12.961], [-1.463, -2.516, -11.692], [-5.041, -6.681, -11.634], [-9.02, -9.847, -11.559], [-6.123, -4.4, -11.481], [-5.209, -10.415, -11.199], [-3.229, -0.135, -11.146], [-6.793, -0.214, -10.673], [-3.219, -4.418, -10.129], [-8.29, -7.034, -9.538], [-4.125, -7.271, -9.301], [-4.101, -1.491, -9.254], [-10.259, -8.752, -9.387], [-6.351, -8.812, -9.351], [-6.544, -3.055, -9.211], [-1.022, -2.026, -8.994], [-8.201, -5.988, -7.303], [-0.219, -0.037, -7.282], [-10.518, -10.564, -7.435], [-4.234, -0.034, -7.25], [-1.849, -4.418, -7.407], [-3.988, -5.89, -7.195], [-6.375, -10.427, -7.275], [-6.097, -4.627, -7.214], [-8.308, -7.283, -5.193], [-10.385, -8.88, -5.193], [-4.154, -7.283, -5.193], [-6.231, -8.88, -5.193], [-4.154, -1.363, -5.193], [-6.231, -2.96, -5.193], [-8.308, -1.363, -5.193], [-2.077, -2.96, -5.193], [-8.308, -5.92, -3.116], [-10.385, -10.478, -3.116], [-4.154, -5.92, -3.116], [-6.231, -10.478, -3.116], [-4.154, 0.0, -3.116], [-6.231, -4.557, -3.116], [-8.308, 0.0, -3.116], [-2.077, -4.557, -3.116], [-8.308, -7.283, -1.038], [-10.385, -8.88, -1.038], [-4.154, -7.283, -1.038], [-6.231, -8.88, -1.038], [-4.154, -1.363, -1.038], [-6.231, -2.96, -1.038], [-8.308, -1.363, -1.038], [-2.077, -2.96, -1.038], [-8.308, -5.92, 1.038], [-10.385, -10.478, 1.038], [-4.154, -5.92, 1.038], [-6.231, -10.478, 1.038], [-4.154, 0.0, 1.038], [-6.231, -4.557, 1.038], [-8.308, 0.0, 1.038], [-2.077, -4.557, 1.038], [-8.308, -7.283, 3.116], [-10.385, -8.88, 3.116], [-4.154, -7.283, 3.116], [-6.231, -8.88, 3.116], [-4.154, -1.363, 3.116], [-6.231, -2.96, 3.116], [-8.308, -1.363, 3.116], [-2.077, -2.96, 3.116], [-8.308, -5.92, 5.193], [-10.385, -10.478, 5.193], [-4.154, -5.92, 5.193], [-6.231, -10.478, 5.193], [-4.154, 0.0, 5.193], [-6.231, -4.557, 5.193], [-8.308, 0.0, 5.193], [-2.077, -4.557, 5.193], [-4.147, -1.453, 7.163], [-4.167, -7.322, 7.236], [-8.302, -1.35, 7.26], [-8.3, -7.258, 7.271], [-10.345, -8.872, 7.247], [-2.02, -2.985, 7.295], [-6.272, -2.994, 7.339], [-6.262, -8.935, 7.347], [-4.216, -5.812, 9.146], [-3.999, -0.25, 9.237], [-8.32, -0.016, 9.307], [-10.294, -10.603, 9.254], [-8.326, -5.963, 9.373], [-6.221, -10.452, 9.515], [-6.312, -4.518, 9.541], [-2.159, -4.423, 9.589], [-3.72, -2.335, 11.09], [-10.71, -8.682, 11.006], [-4.167, -6.657, 11.468], [-8.386, -7.364, 11.501], [-8.182, -1.105, 11.69], [-10.184, -5.656, 11.906], [-5.5, -4.227, 11.944], [-8.241, -10.71, 12.061], [-5.632, -8.861, 12.073], [-2.294, -1.023, 12.932], [-11.339, -10.556, 13.03], [-7.359, -3.073, 13.25], [-9.617, -4.244, 13.783], [-5.775, -0.333, 14.344], [-3.955, -2.866, 14.719], [-4.122, -6.278, 14.753], [-7.268, -9.059, 14.744], [-7.147, -5.766, 15.016], [-5.097, -11.445, 15.053], [-10.308, -8.565, 15.123], [-7.229, -2.141, 15.629], [-2.105, -5.24, 15.855], [-8.4, -10.95, 15.913], [-5.239, -8.089, 15.971], [-2.928, -0.728, 17.248], [-6.044, -3.631, 17.312], [-3.957, -9.609, 17.393], [-9.162, -6.642, 17.406], [-9.289, -3.034, 17.931], [-6.18, -0.164, 17.949], [-4.116, -5.999, 18.032], [-7.224, -9.009, 18.088], [-5.235, -11.449, 18.517], [-4.179, -2.523, 18.494], [-7.323, -5.475, 18.501], [-10.436, -8.447, 18.572], [-8.234, -1.004, 20.224], [-3.046, -3.936, 20.235], [-6.174, -6.88, 20.275], [-9.298, -9.869, 20.279], [-9.361, -6.365, 20.853], [-4.158, -9.341, 20.851], [-3.102, -0.449, 20.794], [-6.233, -3.413, 20.816], [-1.112, -2.907, 21.361], [-4.244, -5.83, 21.424], [-7.391, -8.788, 21.434], [-6.319, 0.053, 21.368], [-8.296, -4.293, 23.127], [-3.112, -7.212, 23.184], [-6.206, -10.194, 23.116], [-5.156, -1.326, 23.068], [-9.44, -9.695, 23.693], [-8.373, -0.8, 23.653], [-3.128, -3.736, 23.702], [-6.302, -6.722, 23.682]]}, "structure_relaxed_in_r2scan": {"lattice_angstrom": [[-8.308, 0.0, 0.0], [-4.154, -11.84, 0.0], [-3.801, -0.811, 40.313]], "species": ["Ga", "Ga", "Ga", "Ga", "Ga", "Ga", "Ga", "Ga", "La", "La", "La", "Ga", "La", "Ga", "Ga", "As", "As", "Ga", "As", "As", "As", "Ga", "La", "La", "As", "As", "As", "In", "In", "In", "In", "Ga", "Ga", "As", "Ga", "As", "Ga", "As", "As", "As", "In", "As", "In", "As", "In", "As", "In", "Ga", "As", "Ga", "As", "Ga", "As", "Ga", "As", "As", "In", "As", "In", "As", "In", "As", "In", "Ga", "As", "Ga", "As", "Ga", "As", "Ga", "As", "As", "In", "As", "In", "As", "In", "As", "In", "Ga", "As", "Ga", "As", "Ga", "As", "Ga", "As", "As", "As", "As", "As", "In", "In", "In", "In", "Ga", "Ga", "Ga", "As", "Ga", "As", "As", "As", "In", "In", "As", "As", "In", "Ga", "Ga", "La", "In", "As", "As", "Ga", "As", "Ga", "La", "As", "As", "La", "La", "La", "As", "Ga", "Ga", "Ga", "Ga", "Ga", "Ga", "Ga", "La", "La", "La", "La", "Ga", "Ga", "Ga", "Ga", "Ga", "Ga", "Ga", "Ga", "La", "La", "La", "La", "Ga", "Ga", "Ga", "Ga", "Ga", "Ga", "Ga", "Ga", "La", "La", "La", "La"], "cartesian_positions_angstrom": [[-11.846, -11.34, -16.094], [-2.466, -2.437, -16.107], [-8.788, -8.308, -16.019], [-5.72, -5.307, -15.9], [-4.539, -6.876, -14.446], [-9.581, -3.903, -14.446], [-7.726, -9.721, -14.371], [-6.74, -0.76, -14.134], [-1.515, -0.28, -13.791], [-4.454, -3.202, -13.765], [-10.961, -9.245, -13.743], [-4.572, 0.031, -13.37], [-7.882, -6.318, -13.281], [-5.798, -8.786, -13.124], [-7.564, -2.963, -13.177], [-2.634, -5.837, -13.17], [-1.246, -2.6, -11.719], [-5.073, -6.755, -11.686], [-9.184, -9.84, -11.518], [-6.009, -4.436, -11.513], [-5.266, -10.44, -11.223], [-3.374, 0.123, -11.146], [-6.927, -0.359, -10.9], [-3.067, -4.507, -10.308], [-8.317, -7.028, -9.525], [-4.108, -7.287, -9.311], [-3.97, -1.484, -9.343], [-10.246, -8.799, -9.284], [-6.353, -8.789, -9.354], [-6.502, -3.05, -9.258], [-1.076, -1.97, -8.995], [-8.246, -5.968, -7.304], [-0.22, -0.036, -7.284], [-10.502, -10.583, -7.349], [-4.218, -0.071, -7.301], [-1.899, -4.394, -7.427], [-4.03, -5.878, -7.223], [-6.378, -10.415, -7.282], [-6.137, -4.613, -7.219], [-8.308, -7.283, -5.193], [-10.385, -8.88, -5.193], [-4.154, -7.283, -5.193], [-6.231, -8.88, -5.193], [-4.154, -1.363, -5.193], [-6.231, -2.96, -5.193], [-8.308, -1.363, -5.193], [-2.077, -2.96, -5.193], [-8.308, -5.92, -3.116], [-10.385, -10.478, -3.116], [-4.154, -5.92, -3.116], [-6.231, -10.478, -3.116], [-4.154, 0.0, -3.116], [-6.231, -4.557, -3.116], [-8.308, 0.0, -3.116], [-2.077, -4.557, -3.116], [-8.308, -7.283, -1.038], [-10.385, -8.88, -1.038], [-4.154, -7.283, -1.038], [-6.231, -8.88, -1.038], [-4.154, -1.363, -1.038], [-6.231, -2.96, -1.038], [-8.308, -1.363, -1.038], [-2.077, -2.96, -1.038], [-8.308, -5.92, 1.038], [-10.385, -10.478, 1.038], [-4.154, -5.92, 1.038], [-6.231, -10.478, 1.038], [-4.154, 0.0, 1.038], [-6.231, -4.557, 1.038], [-8.308, 0.0, 1.038], [-2.077, -4.557, 1.038], [-8.308, -7.283, 3.116], [-10.385, -8.88, 3.116], [-4.154, -7.283, 3.116], [-6.231, -8.88, 3.116], [-4.154, -1.363, 3.116], [-6.231, -2.96, 3.116], [-8.308, -1.363, 3.116], [-2.077, -2.96, 3.116], [-8.308, -5.92, 5.193], [-10.385, -10.478, 5.193], [-4.154, -5.92, 5.193], [-6.231, -10.478, 5.193], [-4.154, 0.0, 5.193], [-6.231, -4.557, 5.193], [-8.308, 0.0, 5.193], [-2.077, -4.557, 5.193], [-4.149, -1.482, 7.121], [-4.17, -7.311, 7.256], [-8.316, -1.348, 7.24], [-8.321, -7.258, 7.259], [-10.358, -8.892, 7.276], [-2.02, -2.997, 7.301], [-6.29, -2.986, 7.332], [-6.268, -8.922, 7.355], [-4.265, -5.787, 9.192], [-3.98, -0.274, 9.204], [-8.318, -0.039, 9.323], [-10.265, -10.653, 9.255], [-8.394, -5.937, 9.357], [-6.228, -10.466, 9.484], [-6.377, -4.485, 9.511], [-2.207, -4.38, 9.572], [-3.739, -2.301, 11.069], [-10.832, -8.666, 10.897], [-4.307, -6.46, 11.589], [-8.514, -7.361, 11.432], [-8.22, -1.079, 11.728], [-10.263, -5.704, 12.009], [-5.523, -4.168, 11.924], [-8.2, -10.566, 12.054], [-5.406, -8.954, 12.09], [-2.344, -0.962, 12.942], [-11.277, -10.577, 13.016], [-7.366, -3.043, 13.259], [-9.584, -4.218, 13.788], [-5.746, -0.292, 14.426], [-3.934, -2.838, 14.794], [-4.075, -6.235, 14.863], [-7.223, -9.024, 14.822], [-7.109, -5.779, 15.071], [-5.05, -11.457, 15.068], [-10.276, -8.576, 15.175], [-7.153, -2.144, 15.662], [-2.051, -5.194, 15.894], [-8.333, -10.934, 15.972], [-5.195, -8.075, 16.056], [-2.876, -0.723, 17.315], [-6.052, -3.589, 17.434], [-3.928, -9.618, 17.449], [-9.166, -6.589, 17.507], [-9.197, -3.058, 18.028], [-6.136, -0.188, 17.998], [-4.049, -5.995, 18.081], [-7.174, -8.994, 18.119], [-5.205, -11.434, 18.584], [-4.071, -2.588, 18.48], [-7.226, -5.538, 18.521], [-10.332, -8.52, 18.55], [-8.26, -0.928, 20.353], [-3.082, -3.862, 20.375], [-6.196, -6.815, 20.407], [-9.327, -9.774, 20.439], [-9.336, -6.349, 20.937], [-4.131, -9.323, 20.911], [-3.072, -0.452, 20.861], [-6.215, -3.405, 20.87], [-1.034, -2.957, 21.357], [-4.148, -5.912, 21.397], [-7.272, -8.854, 21.399], [-6.188, -0.044, 21.289], [-8.296, -4.233, 23.228], [-3.142, -7.138, 23.32], [-6.24, -10.138, 23.229], [-5.203, -1.233, 23.203], [-9.412, -9.673, 23.772], [-8.369, -0.792, 23.742], [-3.108, -3.68, 23.758], [-6.312, -6.704, 23.768]]}}], "notes_on_the_results": {"notes": ["at electron barriers under 0.17 eV the Fermi level is inside r²SCAN's own conduction band, whose electrons may hold the barrier up", "in 3 of its 4 cells the two crystals have mixed, so the interface isn't abrupt: the barrier there is that of the mixed layer found, and not of the contact's own crystal and face, and the interface energy includes the heat of that reaction, as far as this thin cell and short search let it go", "the search could add or remove atoms at the chemical potentials given, as if from a reservoir, and the interface energy includes what that gained; had the two crystals been their only source, with pure elements left over or the alloy's proportions shifted, the same cells would give 0.61 J/m², or less if those elements reacted in turn", "the calculated gap is 0.2 to 0.4 eV narrower than the measured one"]}, "run_times": ["structure search with the learned potential PET-MAD, 4 runs (117 to 159 atoms): 433 to 859 s each on 16 vCPUs (AMD EPYC, Intel Xeon).", "r²SCAN relaxation in our DFT code, 4 runs (117 to 159 atoms): 344 to 879 s each on 16 vCPUs (AMD EPYC, Intel Xeon).", "r²SCAN single point in our DFT code (151 atoms): 209 s on 60 vCPUs (AMD EPYC).", "r²SCAN single point in our DFT code (117 atoms): 145 s on 16 vCPUs (AMD EPYC).", "r²SCAN single point in our DFT code, 2 runs (149 to 159 atoms): 72 to 98 s each on 60 vCPUs (AMD EPYC)."]}